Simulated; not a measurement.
{"material": "amorphous SiO₂/largely crystalline HfO₂ with an oxide layer of 75% Al and 25% Sn", "family": "dipole layers between amorphous silica and largely crystalline hafnia", "design": {"dopant": "Sn", "codopant": "Al", "share": 75}, "added_cations_1e14_per_cm2": {"Al": 5.44, "Sn": 1.81}, "method": "Learned potentials made this structure. NEP89 quenched the two films, and PET-MAD relaxed them, and then, with every mass set to 25 u, melted the middle of the stack at 5000 K, held it at 3200 K for 4.5 ps, cooled it to 1400 K in 9 ps and then to 100 K, and relaxed it. r²SCAN at 500 eV (PAW, Γ point, dipole correction) then relaxed it for up to 12 steps, towards 0.12 eV/Å. Atoms tagged 0 stayed where the potentials put them, and those tagged 2 moved as one body. The undoped stacks' and crystalline oxides' values were calculated beforehand in the DFT code, with the same PAW files. A threshold shift is the vacuum step of a blank, which is the same stack with a layer of HfO₂, less this stack's.", "check_against_measurements": "This method missed its check: for six elements, differences between mean shifts were 0.32 V off, where 0.25 was allowed and predicting no change gives 0.44. That supports a large change's direction, and not its size. The other quantities are unchecked. Measured with Al alone, in other stacks: +40 mV for each 10¹⁴/cm² (Suarez-Segovia et al., IEEE Electron Device Letters), and +0.12 V for 0.56 nm of its oxide (Zheng et al., IEEE Transactions on Electron Devices, 2022). No measured shift was compared for Sn.", "limits": "There is no silicon channel, gate metal or fixed charge, and the layer was put at the interface by hand. The potentials have no explicit long-range electrostatics. PET-MAD's energies favour large dipoles more than r²SCAN's do, so it probably exaggerates differences between layers. The slab's free faces can set its gap. The melt's height is fixed by an assumed volume for each oxide, which the added thickness mostly repeats.", "note": "This is one small glass. Its step scatters from glass to glass by 0.6 to 1.2 V, depending on the layer, so only the mean of many is a prediction. A state's shares are as the DFT code divides it among the atoms, and another division would give other shares.", "zero_of_the_shifts": "The blank only adds HfO₂ to HfO₂, which should shift nothing, yet its vacuum step lies 0.26 ± 0.05 V from that of the stack with no layer, for an unknown cause. So the zero of these shifts is unsure by about that much, and those from the blank were mostly more negative than the measured ones. This layer's mean shift is negative from the blank and positive from the stack with no layer, so the calculation doesn't show which way it moves a threshold.", "threshold_shift_of_all_cells_V": {"mean": -0.05, "standard_error": 0.076, "cells": 117, "mean_from_the_stack_with_no_layer": 0.253}, "r2SCAN": {"vacuum_step_hafnia_less_silica_eV": -1.856, "slab_gap_eV": 3.48, "highest_filled_state_shares": {"O": 0.95, "Si": 0.0, "Hf": 0.04, "Al": 0.01, "Sn": 0.0}, "lowest_empty_state_shares": {"O": 0.56, "Si": 0.04, "Hf": 0.07, "Al": 0.03, "Sn": 0.31}, "threshold_shift_V": -0.04, "largest_force_left_eV_per_angstrom": 0.089, "dopants": {"Al": {"effective_coordination_number": 4.04, "oxygen_bond_angstrom": 1.768, "share_of_its_oxygens_on_Si": 0.38, "share_of_its_oxygens_on_Hf": 0.67}, "Sn": {"effective_coordination_number": 4.68, "oxygen_bond_angstrom": 2.032, "share_of_its_oxygens_on_Si": 0.5, "share_of_its_oxygens_on_Hf": 0.4}}, "Si_O_Si_bridges": 42, "oxygens_on_one_Si": 12, "O_O_bonds": 0}, "structure_from_the_learned_potentials": {"cell_angstrom": [10.5, 10.5, 29.0], "elements": "O O O O Si Si O Si Si Si Si O O Si O O O O Si O O O Si O O O Si Si O Si Si Si Si O O O O Si O O O Si O Si O O O O Si O O O O O O Si Si O Si O O O O O Si O O O O Si O O Hf O O O O O O O O O O O O O O Hf O Hf O Hf O O Hf O O O O O Hf Hf O Hf O O O O O Hf O Hf Hf Hf O Hf O Hf O Hf O O O O O O Hf Hf Hf O Hf O O O Hf Hf Hf O O O O Hf Hf O O Al Sn O O O O Al O Al O Al O Sn O O Al O Al O O", "tags": "111001101011111101001001001001000101011101111011100000110100111010100101112111121122211222112212121121212222222112221212121211122212112121121112111111111111111111111", "positions_angstrom": [[1.202, 4.184, 11.344], [9.752, 8.191, 11.969], [1.338, 4.928, 13.901], [1.158, 9.436, 7.487], [10.282, 9.322, 8.294], [8.261, 7.82, 12.403], [7.369, 0.267, 15.282], [3.871, 9.848, 6.802], [1.313, 3.68, 12.872], [7.702, 5.45, 6.753], [3.969, 0.17, 9.689], [4.164, 6.601, 11.172], [0.805, 6.655, 10.401], [8.751, 6.549, 16.009], [4.722, 8.668, 12.513], [10.264, 0.577, 14.966], [6.388, 6.367, 6.554], [10.478, 2.834, 13.572], [8.786, 3.986, 9.146], [4.925, 8.612, 6.632], [10.306, 4.502, 9.197], [4.45, 1.598, 9.123], [5.206, 7.167, 7.315], [8.673, 0.874, 13.022], [5.641, 7.363, 8.88], [8.546, 9.056, 5.714], [4.412, 7.11, 12.71], [4.771, 2.083, 7.61], [7.656, 3.997, 6.019], [1.052, 5.099, 9.994], [1.164, 9.407, 5.876], [3.706, 4.853, 8.21], [9.131, 0.048, 6.117], [4.842, 4.87, 9.334], [3.899, 6.18, 7.274], [8.303, 3.926, 10.721], [9.299, 10.493, 7.746], [7.553, 4.92, 11.842], [6.316, 0.104, 12.716], [5.524, 6.296, 13.477], [9.624, 7.906, 7.833], [10.197, 1.164, 13.466], [3.13, 7.226, 13.812], [7.586, 10.371, 13.684], [5.287, 9.974, 10.317], [0.422, 7.996, 5.468], [2.85, 0.399, 10.821], [8.35, 6.197, 12.541], [5.33, 6.228, 10.06], [3.931, 3.467, 7.378], [6.352, 2.299, 7.478], [4.395, 0.877, 6.567], [0.125, 0.099, 5.41], [2.744, 9.601, 5.617], [0.654, 0.637, 12.288], [2.046, 10.302, 12.101], [9.46, 7.758, 6.197], [1.76, 8.736, 11.708], [7.792, 2.586, 6.824], [8.871, 6.288, 5.977], [6.986, 4.047, 13.08], [6.594, 5.769, 10.879], [7.11, 8.394, 11.365], [8.246, 1.367, 5.834], [5.883, 9.428, 11.692], [8.867, 2.793, 8.035], [2.586, 2.765, 13.154], [2.251, 5.004, 8.909], [7.91, 5.144, 8.359], [0.479, 8.136, 10.952], [3.472, 9.816, 8.39], [0.074, 9.257, 9.845], [2.053, 2.404, 18.128], [8.598, 9.313, 19.923], [1.608, 9.461, 23.587], [3.554, 5.987, 19.891], [1.84, 2.756, 15.943], [9.762, 7.645, 15.377], [8.675, 7.083, 17.648], [6.85, 5.963, 23.59], [5.998, 9.658, 20.091], [3.227, 4.208, 17.995], [1.922, 7.711, 21.77], [9.666, 9.466, 23.537], [9.662, 5.97, 23.545], [6.56, 0.863, 17.818], [8.586, 2.375, 19.727], [5.703, 0.713, 23.158], [4.453, 4.22, 21.577], [8.295, 5.966, 22.068], [5.779, 2.498, 19.434], [4.631, 7.96, 19.453], [4.452, 0.713, 21.572], [7.178, 4.215, 21.774], [5.259, 0.3, 16.185], [7.177, 0.714, 21.774], [3.304, 9.589, 19.858], [4.408, 5.973, 23.535], [6.441, 7.416, 18.786], [0.923, 0.682, 17.861], [5.706, 4.215, 23.162], [4.805, 0.688, 19.394], [7.176, 7.715, 21.777], [4.545, 4.111, 19.512], [1.926, 0.713, 21.77], [9.705, 0.715, 21.584], [9.664, 2.464, 23.539], [6.851, 9.465, 23.59], [1.923, 4.217, 21.764], [3.04, 9.462, 22.054], [4.409, 9.466, 23.527], [9.977, 0.628, 19.372], [2.096, 9.493, 18.103], [0.46, 0.713, 23.165], [9.704, 4.217, 21.585], [5.702, 7.714, 23.163], [0.637, 9.416, 19.648], [0.461, 4.214, 23.166], [4.752, 9.24, 15.228], [0.458, 7.712, 23.168], [8.556, 6.065, 20.011], [1.607, 5.96, 23.588], [0.731, 7.785, 17.821], [1.607, 2.467, 23.581], [3.288, 2.379, 19.875], [0.613, 2.409, 19.62], [7.187, 2.977, 17.907], [3.043, 5.965, 22.057], [8.293, 9.465, 22.066], [4.41, 2.466, 23.526], [9.919, 4.107, 19.467], [6.851, 2.464, 23.586], [9.054, 2.343, 16.656], [2.749, 10.278, 13.513], [8.295, 2.464, 22.064], [9.963, 7.656, 19.45], [3.042, 2.466, 22.052], [3.49, 0.826, 17.738], [8.927, 10.286, 17.68], [9.705, 7.712, 21.584], [0.638, 5.924, 19.624], [2.108, 5.932, 18.205], [7.152, 9.365, 18.454], [4.452, 7.713, 21.574], [7.178, 6.343, 15.69], [7.49, 5.974, 18.558], [6.143, 4.854, 14.731], [1.86, 6.23, 16.128], [7.963, 8.783, 13.693], [6.458, 3.518, 16.171], [1.992, 9.013, 15.916], [0.836, 7.711, 16.052], [4.427, 1.718, 15.237], [3.19, 9.014, 14.58], [5.121, 9.434, 17.882], [8.974, 0.654, 16.147], [6.134, 4.824, 18.592], [10.49, 3.567, 15.858], [9.412, 5.124, 15.602], [3.994, 4.525, 14.881], [2.686, 5.708, 14.683], [0.683, 4.131, 17.762], [3.248, 2.836, 14.77], [3.205, 7.654, 18.073], [8.519, 4.491, 18.102]]}, "structure_after_r2SCAN": {"cell_angstrom": [10.5, 10.5, 29.0], "elements": "O O O O Si Si O Si Si Si Si O O Si O O O O Si O O O Si O O O Si Si O Si Si Si Si O O O O Si O O O Si O Si O O O O Si O O O O O O Si Si O Si O O O O O Si O O O O Si O O Hf O O O O O O O O O O O O O O Hf O Hf O Hf O O Hf O O O O O Hf Hf O Hf O O O O O Hf O Hf Hf Hf O Hf O Hf O Hf O O O O O O Hf Hf Hf O Hf O O O Hf Hf Hf O O O O Hf Hf O O Al Sn O O O O Al O Al O Al O Sn O O Al O Al O O", "tags": "111001101011111101001001001001000101011101111011100000110100111010100101112111121122211222112212121121212222222112221212121211122212112121121112111111111111111111111", "positions_angstrom": [[1.298, 4.233, 11.324], [9.985, 8.223, 12.053], [1.657, 4.917, 13.887], [1.158, 9.436, 7.487], [10.282, 9.322, 8.294], [8.462, 7.854, 12.354], [7.712, 0.359, 15.174], [3.871, 9.848, 6.802], [1.584, 3.701, 12.804], [7.702, 5.45, 6.753], [4.114, 0.13, 9.646], [4.312, 6.578, 11.222], [0.853, 6.682, 10.36], [9.177, 6.602, 15.887], [4.999, 8.721, 12.407], [10.589, 0.552, 14.848], [6.388, 6.367, 6.554], [10.792, 2.838, 13.54], [8.786, 3.986, 9.146], [4.925, 8.612, 6.632], [10.298, 4.525, 9.221], [4.45, 1.598, 9.123], [5.206, 7.167, 7.315], [8.956, 0.902, 12.917], [5.641, 7.363, 8.88], [8.546, 9.056, 5.714], [4.705, 7.171, 12.683], [4.771, 2.083, 7.61], [7.656, 3.997, 6.019], [1.063, 5.124, 9.976], [1.164, 9.407, 5.876], [3.706, 4.853, 8.21], [9.131, 0.048, 6.117], [4.854, 4.865, 9.332], [3.899, 6.18, 7.274], [8.33, 3.885, 10.71], [9.299, 10.493, 7.746], [7.668, 4.955, 11.792], [6.596, 0.168, 12.584], [5.861, 6.437, 13.474], [9.624, 7.906, 7.833], [10.478, 1.176, 13.377], [3.445, 7.297, 13.786], [7.848, 10.421, 13.577], [5.504, 9.986, 10.188], [0.422, 7.996, 5.468], [3.085, 0.373, 10.832], [8.523, 6.225, 12.426], [5.397, 6.206, 10.04], [3.931, 3.467, 7.378], [6.352, 2.299, 7.478], [4.395, 0.877, 6.567], [0.125, 0.099, 5.41], [2.744, 9.601, 5.617], [0.908, 0.656, 12.189], [2.261, 10.265, 12.058], [9.46, 7.758, 6.197], [1.953, 8.721, 11.616], [7.792, 2.586, 6.824], [8.871, 6.288, 5.977], [7.164, 4.091, 13.057], [6.704, 5.793, 10.821], [7.381, 8.457, 11.264], [8.246, 1.367, 5.834], [6.145, 9.489, 11.566], [8.867, 2.793, 8.035], [2.903, 2.833, 12.998], [2.251, 5.004, 8.909], [7.91, 5.144, 8.359], [0.612, 8.167, 10.928], [3.472, 9.816, 8.39], [0.102, 9.263, 9.846], [2.543, 2.497, 17.983], [9.103, 9.415, 19.792], [2.157, 9.56, 23.454], [4.068, 6.086, 19.76], [2.261, 2.796, 15.811], [10.176, 7.706, 15.244], [9.17, 7.143, 17.517], [7.4, 6.062, 23.457], [6.508, 9.763, 19.967], [3.703, 4.311, 17.86], [2.472, 7.81, 21.637], [10.215, 9.565, 23.404], [10.211, 6.069, 23.412], [7.015, 0.962, 17.692], [9.101, 2.462, 19.603], [6.252, 0.812, 23.026], [5.002, 4.319, 21.444], [8.844, 6.065, 21.935], [6.277, 2.601, 19.326], [5.131, 8.049, 19.312], [5.002, 0.812, 21.439], [7.728, 4.314, 21.641], [5.647, 0.421, 16.075], [7.727, 0.813, 21.641], [3.818, 9.686, 19.725], [4.958, 6.072, 23.402], [6.95, 7.513, 18.669], [1.416, 0.776, 17.742], [6.256, 4.314, 23.029], [5.312, 0.783, 19.273], [7.726, 7.814, 21.644], [5.031, 4.209, 19.377], [2.475, 0.812, 21.637], [10.254, 0.813, 21.451], [10.214, 2.563, 23.406], [7.401, 9.564, 23.457], [2.472, 4.316, 21.631], [3.59, 9.561, 21.921], [4.959, 9.564, 23.394], [10.478, 0.726, 19.239], [2.563, 9.578, 17.991], [1.009, 0.812, 23.032], [10.253, 4.316, 21.452], [6.252, 7.813, 23.03], [1.138, 9.514, 19.533], [1.01, 4.312, 23.033], [5.127, 9.354, 15.133], [1.007, 7.81, 23.035], [9.063, 6.155, 19.877], [2.156, 6.058, 23.455], [1.19, 7.884, 17.72], [2.157, 2.565, 23.448], [3.792, 2.473, 19.734], [1.124, 2.52, 19.485], [7.656, 3.069, 17.801], [3.592, 6.063, 21.924], [8.842, 9.564, 21.933], [4.959, 2.564, 23.393], [10.419, 4.207, 19.332], [7.401, 2.563, 23.453], [9.478, 2.426, 16.512], [2.979, 10.275, 13.457], [8.844, 2.563, 21.932], [10.442, 7.75, 19.33], [3.591, 2.565, 21.919], [3.998, 0.927, 17.59], [9.395, 10.382, 17.554], [10.254, 7.81, 21.451], [1.14, 6.015, 19.502], [2.592, 6.033, 18.089], [7.632, 9.467, 18.326], [5.001, 7.812, 21.441], [7.586, 6.391, 15.643], [7.982, 6.063, 18.434], [6.457, 4.95, 14.71], [2.248, 6.316, 16.042], [8.134, 8.812, 13.647], [6.812, 3.588, 16.112], [2.403, 9.099, 15.861], [1.234, 7.807, 15.958], [4.83, 1.774, 15.021], [3.564, 9.084, 14.516], [5.611, 9.51, 17.764], [9.328, 0.738, 16.026], [6.623, 4.93, 18.492], [10.922, 3.647, 15.728], [9.816, 5.18, 15.448], [4.335, 4.578, 14.761], [3.018, 5.749, 14.598], [1.144, 4.215, 17.611], [3.624, 2.874, 14.592], [3.683, 7.746, 17.947], [9.0, 4.572, 17.981]]}, "run_times": ["melt and quench of 2 cells with the learned potential PET-MAD, 64 runs (165 atoms): 2,051 to 6,573 s each on 4 vCPUs (AMD EPYC, Intel Xeon).", "r²SCAN relaxation, 127 runs (165 atoms): 98 to 1,062 s each on 16 vCPUs (AMD EPYC, Intel Xeon).", "HSE06 single point, 3 runs (165 atoms): 389 to 684 s each on 16 vCPUs (AMD EPYC)."]}